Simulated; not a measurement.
{"material": "Sr₀.₅Ca₀.₅HfO₃/SrHfO₃ on BaTiO₃(001)", "family": "junctions of perovskite oxides", "design": {"substrate": "BaTiO3", "face": "001", "first": "Sr0.5Ca0.5HfO3", "second": "SrHfO3"}, "junction": "Sr₀.₅Ca₀.₅HfO₃/SrHfO₃ on BaTiO₃(001)", "structure": "perovskite", "substrate": "BaTiO₃", "face": "(001)", "method": {"program": "dft", "version": "0.2.0 for most permittivities and relaxations of superlattices", "settings": "PAW at 520 eV. Each layer is relaxed in r²SCAN as a strained bulk crystal. Its band edges are those of a dielectric-dependent hybrid, which is PBE0 with its share of exact exchange set once to the inverse of the layer's electronic permittivity in r²SCAN. r²SCAN adds the shifts from a finer k-mesh and from spin–orbit coupling. The potentials at the atoms of an r²SCAN superlattice line up the two layers, whose middles are held while the interfaces relax, and the barriers are the mean of its two interfaces'."}, "check_against_measurements": {"summary": "The barrier for holes was compared with five measured junctions (Schafranek et al., 2011; Treske et al., 2015; Baniecki et al., 2017; Kim et al., 2019; Hoffmann et al., 2026), which are too few for a verdict. Two of the five are photoemission values that their authors think 0.3 and 0.4 eV too small, and two more junctions were left out since laboratories disagree. Its mean error was 0.58 eV in a value, more than the measured values' mean size of 0.34 eV, and 0.43 eV in a change between two junctions, which beats predicting no change (0.73 eV) only through one of the five. Two barriers calculated as 1.1 eV were measured as 0.16 and 0.30 eV, and one calculated as −0.54 eV as 0.15 eV. HSE06, which hadn't been chosen beforehand, did better on the same five, with 0.37 eV in a value and 0.16 eV in a change. The barrier for electrons did worse than predicting no change, with a mean error of 1.2 eV on six junctions, whose values were derived from valence offsets and gaps, or from tunnelling fits that their authors call underestimates (Kim et al., 2017 and 2019; Cho et al., 2021). Alloys and the gaps are unchecked.", "properties": {"barrier for holes": {"bar": "missed, with too few cases, an error in a change of 0.43 eV, against a bar of 0.35 and 0.73 for predicting no change, and an error in a value of 0.58 eV, against a bar of 0.17", "least_change_taken_as_resolved": "0.75 eV"}}, "failed": {"barrier for electrons": "an error in a change of 0.83 eV, against a bar of 0.13 and 0.27 for predicting no change"}}, "warnings": "An alloy is one small ordered cell, the interfaces are undoped, and the atoms don't vibrate. Whether a layer could be grown, or would relax its strain, separate or take another structure, is untested. Each bulk layer keeps a centre of inversion, so a ferroelectric is calculated unpolarised. The superlattice's free planes can polarise. In five junctions with a titanate, barring their moves in the plane changed the r²SCAN line-up by up to 0.05 eV. Relaxed in the DFT code's r²SCAN, eleven alloys' lattice constants lay from 0.1% below to 0.8% above the interpolated ones, so an alloy's strains can be out by that much. Two B cations in equal amounts are in rock-salt order, whose gap may be far from a random alloy's. The layers share an AO plane at one interface and a BO₂ plane at the other, and the barriers are the mean of the two. Those planes leave no charge even where the cations' valences differ, so any electron gas is left out.", "definitions": "The barrier for electrons is the second layer's conduction edge less the first's, and that for holes is the first's valence edge less the second's. Of the four methods, the last is the result, and the only one that the check against measurements speaks of. The substrate only sets the lattice in the plane. Strain is positive under tension, against a lattice that in an alloy is interpolated linearly between calculated ones.", "barriers_from_the_first_layer_into_the_second_eV": {"r²SCAN": {"electrons": -0.069, "holes": 0.029}, "HSE06": {"electrons": -0.093, "holes": 0.043}, "dielectric-dependent hybrid": {"electrons": -0.093, "holes": 0.042}, "that hybrid with spin–orbit coupling": {"electrons": -0.148, "holes": 0.02}}, "calculated_alignment": "between straddling and staggered, as one barrier is under 0.1 eV", "layers": [{"material": "Sr₀.₅Ca₀.₅HfO₃", "is_an_ordered_model_of_an_alloy": true, "strains_along_the_cell_vectors_in_the_plane_percent": [-1.07, -1.07], "principal_strains_in_the_plane_percent": [-1.07, -1.07], "strain_along_the_growth_percent": 0.96, "mean_bonds_A": {"Hf–O": 2.076}, "mean_B_O_B_angles_degrees": {"in the plane": 150.4, "across the plane": 153.6}, "electronic_permittivity_r2scan": 4.09, "share_of_exact_exchange": 0.244, "orbitals_of_the_edges_r2scan": {"valence": {"O 2p": 0.98, "Hf 5p": 0.008, "Hf 4f": 0.009}, "conduction": {"O 2p": 0.033, "Hf 5d": 0.966}}, "gap_eV": {"r²SCAN": 4.726, "HSE06": 5.816, "dielectric-dependent hybrid": 6.508, "that hybrid with spin–orbit coupling": 6.445}, "structure_before_relaxing_A": {"symbols": ["O", "O", "O", "O", "O", "O", "O", "O", "O", "O", "O", "O", "Hf", "Hf", "Hf", "Hf", "Sr", "Ca", "Sr", "Ca"], "cell": [[5.649, 0.0, 0.0], [0.0, 5.649, 0.0], [0.0, 0.0, 8.128212]], "positions": [[1.271025, 1.553475, -0.203184], [4.095525, 1.271025, 0.203184], [1.553475, 4.377975, -0.203184], [4.377975, 4.095525, 0.203184], [0.282479, 0.0, 2.032053], [2.542021, 2.8245, 2.032053], [1.271025, 1.553475, 4.26729], [4.095525, 1.271025, 3.860922], [1.553475, 4.377975, 4.26729], [4.377975, 4.095525, 3.860922], [-0.282479, 0.0, 6.096159], [3.106979, 2.8245, 6.096159], [0.0, 0.0, 0.0], [2.8245, 2.8245, 0.0], [0.0, 0.0, 4.064106], [2.8245, 2.8245, 4.064106], [2.8245, 0.0, 2.032053], [0.0, 2.8245, 2.032053], [2.8245, 0.0, 6.096159], [0.0, 2.8245, 6.096159]]}, "structure_after_relaxing_A": {"symbols": ["O", "O", "O", "O", "O", "O", "O", "O", "O", "O", "O", "O", "Hf", "Hf", "Hf", "Hf", "Sr", "Ca", "Sr", "Ca"], "cell": [[5.649, 0.0, 0.0], [0.0, 5.649, 0.0], [0.0, 0.0, 8.153405]], "positions": [[1.122229, 1.702416, 7.729113], [3.953012, 1.129944, 0.237702], [1.695988, 4.519056, 7.915703], [4.526771, 3.946584, 0.424292], [0.382794, 0.263498, 2.038351], [2.332249, 2.83167, 2.038351], [1.122229, 1.702416, 4.500995], [3.953012, 1.129944, 3.839001], [1.695988, 4.519056, 4.314405], [4.526771, 3.946584, 3.652411], [5.266206, -0.263498, 6.115054], [3.316751, 2.81733, 6.115054], [-0.0, -0.0, 0.0], [2.8245, 2.8245, 0.0], [-0.0, -0.0, 4.076703], [2.8245, 2.8245, 4.076703], [2.85958, -0.183997, 2.038351], [-0.009544, 2.632683, 2.038351], [2.78942, 0.183997, 6.115054], [0.009544, 3.016317, 6.115054]]}}, {"material": "SrHfO₃", "is_an_ordered_model_of_an_alloy": false, "strains_along_the_cell_vectors_in_the_plane_percent": [-2.27, -2.27], "principal_strains_in_the_plane_percent": [-2.27, -2.27], "strain_along_the_growth_percent": 2.33, "mean_bonds_A": {"Hf–O": 2.066}, "mean_B_O_B_angles_degrees": {"in the plane": 153.1, "across the plane": 176.3}, "electronic_permittivity_r2scan": 4.1, "share_of_exact_exchange": 0.244, "orbitals_of_the_edges_r2scan": {"valence": {"O 2p": 0.98, "Hf 5p": 0.008, "Hf 4f": 0.01}, "conduction": {"O 2p": 0.033, "Hf 5d": 0.962}}, "gap_eV": {"r²SCAN": 4.687, "HSE06": 5.766, "dielectric-dependent hybrid": 6.456, "that hybrid with spin–orbit coupling": 6.316}, "structure_before_relaxing_A": {"symbols": ["O", "O", "O", "O", "O", "O", "O", "O", "O", "O", "O", "O", "Hf", "Hf", "Hf", "Hf", "Sr", "Sr", "Sr", "Sr"], "cell": [[5.649, 0.0, 0.0], [0.0, 5.649, 0.0], [0.0, 0.0, 8.287211]], "positions": [[1.271025, 1.553475, -0.207184], [4.095525, 1.271025, 0.207184], [1.553475, 4.377975, -0.207184], [4.377975, 4.095525, 0.207184], [0.282445, 0.0, 2.071803], [2.542055, 2.8245, 2.071803], [1.553475, 1.271025, 4.35079], [4.377975, 1.553475, 3.936421], [1.271025, 4.095525, 4.35079], [4.095525, 4.377975, 3.936421], [-0.282445, 0.0, 6.215408], [3.106945, 2.8245, 6.215408], [0.0, 0.0, 0.0], [2.8245, 2.8245, 0.0], [0.0, 0.0, 4.143605], [2.8245, 2.8245, 4.143605], [2.8245, 0.0, 2.071803], [0.0, 2.8245, 2.071803], [2.8245, 0.0, 6.215408], [0.0, 2.8245, 6.215408]]}, "structure_after_relaxing_A": {"symbols": ["O", "O", "O", "O", "O", "O", "O", "O", "O", "O", "O", "O", "Hf", "Hf", "Hf", "Hf", "Sr", "Sr", "Sr", "Sr"], "cell": [[5.649, 0.0, 0.0], [0.0, 5.649, 0.0], [0.0, -0.010641, 8.364321]], "positions": [[1.075667, 1.738186, 8.322813], [3.900167, 1.075673, 0.041508], [1.748833, 4.562686, 8.322813], [4.573333, 3.900173, 0.041508], [0.067041, -0.00266, 2.09108], [2.757459, 2.82184, 2.09108], [1.748833, 1.070353, 4.223669], [4.573333, 1.743507, 4.140652], [1.075667, 3.894853, 4.223669], [3.900167, 4.568007, 4.140652], [5.581959, -0.00798, 6.273241], [2.891541, 2.81652, 6.273241], [0.0, -0.0, 0.0], [2.8245, 2.8245, 0.0], [-0.0, -0.00532, 4.182161], [2.8245, 2.81918, 4.182161], [2.809438, -0.00266, 2.09108], [0.015062, 2.82184, 2.09108], [2.839562, -0.00798, 6.273241], [-0.015062, 2.81652, 6.273241]]}}], "superlattice": {"thicknesses_A": {"Sr₀.₅Ca₀.₅HfO₃": 22.4, "SrHfO₃": 27.2}, "atoms_held": [1, 3, 6, 8, 11, 14, 17, 20, 23, 26, 29, 31, 34, 36, 39, 42, 45, 48, 51, 53, 56, 59, 63, 66, 70, 73, 76, 79, 82, 85, 89, 92, 95, 98, 102, 105, 108, 111, 115, 118], "structure_before_relaxing_A": {"symbols": ["O", "O", "O", "O", "O", "O", "O", "O", "O", "O", "O", "O", "O", "O", "O", "O", "O", "O", "O", "O", "O", "O", "O", "O", "O", "O", "O", "O", "O", "O", "O", "O", "O", "Hf", "Hf", "Hf", "Hf", "Hf", "Hf", "Hf", "Hf", "Hf", "Hf", "Hf", "Sr", "Sr", "Sr", "Ca", "Ca", "Ca", "Sr", "Sr", "Ca", "Ca", "Ca", "O", "O", "O", "O", "O", "O", "O", "O", "O", "O", "O", "O", "O", "O", "O", "O", "O", "O", "O", "O", "O", "O", "O", "O", "O", "O", "O", "O", "O", "O", "O", "O", "O", "O", "O", "O", "O", "O", "O", "Hf", "Hf", "Hf", "Hf", "Hf", "Hf", "Hf", "Hf", "Hf", "Hf", "Hf", "Hf", "Hf", "Sr", "Sr", "Sr", "Sr", "Sr", "Sr", "Sr", "Sr", "Sr", "Sr", "Sr", "Sr", "Sr"], "cell": [[5.649, 0.0, 0.0], [0.0, 5.649, 0.0], [0.0, -0.034583, 49.605907]], "positions": [[1.122229, 1.667833, 49.181615], [1.122229, 1.702416, 7.729113], [1.122229, 1.702416, 15.882518], [3.953012, 1.129944, 8.391107], [3.953012, 1.129944, 16.544512], [1.695988, 4.484473, 49.368205], [1.695988, 4.519056, 7.915703], [1.695988, 4.519056, 16.069108], [4.526771, 3.946584, 8.577697], [4.526771, 3.946584, 16.731102], [0.382794, 0.263498, 2.038351], [0.382794, 0.263498, 10.191756], [0.382794, 0.263498, 18.345161], [2.332249, 2.83167, 2.038351], [2.332249, 2.83167, 10.191756], [2.332249, 2.83167, 18.345161], [1.122229, 1.702416, 4.500995], [1.122229, 1.702416, 12.6544], [1.122229, 1.702416, 20.807805], [3.953012, 1.129944, 3.839001], [3.953012, 1.129944, 11.992406], [3.953012, 1.129944, 20.145811], [1.695988, 4.519056, 4.314405], [1.695988, 4.519056, 12.46781], [1.695988, 4.519056, 20.621215], [4.526771, 3.946584, 3.652411], [4.526771, 3.946584, 11.805816], [4.526771, 3.946584, 19.959221], [5.266206, 5.385502, 6.115054], [5.266206, 5.385502, 14.268459], [3.316751, 2.81733, 6.115054], [3.316751, 2.81733, 14.268459], [3.316751, 2.81733, 22.421864], [-0.0, -0.0, -0.0], [-0.0, -0.0, 8.153405], [-0.0, -0.0, 16.30681], [2.8245, 2.8245, 8.153405], [2.8245, 2.8245, 16.30681], [-0.0, -0.0, 4.076703], [-0.0, -0.0, 12.230108], [-0.0, -0.0, 20.383513], [2.8245, 2.8245, 4.076703], [2.8245, 2.8245, 12.230108], [2.8245, 2.8245, 20.383513], [2.85958, 5.465003, 2.038351], [2.85958, 5.465003, 10.191756], [2.85958, 5.465003, 18.345161], [5.639456, 2.632683, 2.038351], [5.639456, 2.632683, 10.191756], [5.639456, 2.632683, 18.345161], [2.78942, 0.183997, 6.115054], [2.78942, 0.183997, 14.268459], [0.009544, 3.016317, 6.115054], [0.009544, 3.016317, 14.268459], [0.009544, 3.016317, 22.421864], [1.075667, 1.746166, 24.471436], [1.075667, 1.735525, 32.835757], [1.075667, 1.724884, 41.200078], [3.900167, 1.073012, 24.554452], [3.900167, 1.062371, 32.918773], [3.900167, 1.05173, 41.283094], [3.900167, 1.075673, 0.041508], [1.748833, 4.570666, 24.471436], [1.748833, 4.560025, 32.835757], [1.748833, 4.549384, 41.200078], [4.573333, 3.897512, 24.554452], [4.573333, 3.886871, 32.918773], [4.573333, 3.87623, 41.283094], [4.573333, 3.900173, 0.041508], [0.067041, -0.005321, 26.604024], [0.067041, -0.015962, 34.968345], [0.067041, -0.026603, 43.332666], [2.757459, 2.819179, 26.604024], [2.757459, 2.808538, 34.968345], [2.757459, 2.797897, 43.332666], [1.748833, 1.067692, 28.736613], [1.748833, 1.057051, 37.100934], [1.748833, 1.04641, 45.465255], [4.573333, 1.740846, 28.653596], [4.573333, 1.730205, 37.017917], [4.573333, 1.719564, 45.382238], [1.075667, 3.892192, 28.736613], [1.075667, 3.881551, 37.100934], [1.075667, 3.87091, 45.465255], [3.900167, 4.565346, 28.653596], [3.900167, 4.554705, 37.017917], [3.900167, 4.544064, 45.382238], [5.581959, 0.0, 22.421864], [5.581959, -0.010641, 30.786185], [5.581959, -0.021282, 39.150506], [5.581959, -0.031923, 47.514827], [2.891541, 2.813859, 30.786185], [2.891541, 2.803218, 39.150506], [2.891541, 2.792577, 47.514827], [-0.0, -0.002661, 24.512944], [-0.0, -0.013302, 32.877265], [-0.0, -0.023943, 41.241586], [2.8245, 2.821839, 24.512944], [2.8245, 2.811198, 32.877265], [2.8245, 2.800557, 41.241586], [2.8245, 2.8245, -0.0], [-0.0, -0.007981, 28.695105], [-0.0, -0.018622, 37.059426], [-0.0, -0.029263, 45.423747], [2.8245, 2.816519, 28.695105], [2.8245, 2.805878, 37.059426], [2.8245, 2.795237, 45.423747], [2.809438, -0.005321, 26.604024], [2.809438, -0.015962, 34.968345], [2.809438, -0.026603, 43.332666], [0.015062, 2.819179, 26.604024], [0.015062, 2.808538, 34.968345], [0.015062, 2.797897, 43.332666], [2.839562, 0.0, 22.421864], [2.839562, -0.010641, 30.786185], [2.839562, -0.021282, 39.150506], [2.839562, -0.031923, 47.514827], [5.633938, 2.813859, 30.786185], [5.633938, 2.803218, 39.150506], [5.633938, 2.792577, 47.514827]]}, "structure_after_relaxing_A": {"symbols": ["O", "O", "O", "O", "O", "O", "O", "O", "O", "O", "O", "O", "O", "O", "O", "O", "O", "O", "O", "O", "O", "O", "O", "O", "O", "O", "O", "O", "O", "O", "O", "O", "O", "Hf", "Hf", "Hf", "Hf", "Hf", "Hf", "Hf", "Hf", "Hf", "Hf", "Hf", "Sr", "Sr", "Sr", "Ca", "Ca", "Ca", "Sr", "Sr", "Ca", "Ca", "Ca", "O", "O", "O", "O", "O", "O", "O", "O", "O", "O", "O", "O", "O", "O", "O", "O", "O", "O", "O", "O", "O", "O", "O", "O", "O", "O", "O", "O", "O", "O", "O", "O", "O", "O", "O", "O", "O", "O", "O", "Hf", "Hf", "Hf", "Hf", "Hf", "Hf", "Hf", "Hf", "Hf", "Hf", "Hf", "Hf", "Hf", "Sr", "Sr", "Sr", "Sr", "Sr", "Sr", "Sr", "Sr", "Sr", "Sr", "Sr", "Sr", "Sr"], "cell": [[5.649, 0.0, 0.0], [0.0, 5.649, 0.0], [0.0, -0.034583, 49.605907]], "positions": [[1.102616, 1.674383, 49.333954], [1.122229, 1.702416, 7.729113], [1.121777, 1.704249, 15.885026], [3.953012, 1.129944, 8.391107], [3.94842, 1.129792, 16.543471], [1.733443, 4.510399, 49.424188], [1.695988, 4.519056, 7.915703], [1.694629, 4.521874, 16.080218], [4.526771, 3.946584, 8.577697], [4.525124, 3.949522, 16.742165], [0.331194, 0.250776, 2.032929], [0.382794, 0.263498, 10.191756], [0.368857, 0.275708, 18.356976], [2.385618, 2.811656, 2.034725], [2.332249, 2.83167, 10.191756], [2.336856, 2.823054, 18.35612], [1.123656, 1.70152, 4.482157], [1.122229, 1.702416, 12.6544], [1.096966, 1.729697, 20.827807], [3.937484, 1.104473, 3.863824], [3.953012, 1.129944, 11.992406], [3.94245, 1.132541, 20.194396], [1.705732, 4.51853, 4.288359], [1.695988, 4.519056, 12.46781], [1.717185, 4.553193, 20.602346], [4.548556, 3.925138, 3.648218], [4.526771, 3.946584, 11.805816], [4.526851, 3.949181, 19.998302], [5.272513, 5.378993, 6.113919], [5.266206, 5.385502, 14.268459], [3.317362, 2.822719, 6.115094], [3.316751, 2.81733, 14.268459], [3.255047, 2.842306, 22.448594], [0.01927, -0.02315, -0.00985], [0.0, 0.0, 8.153405], [-0.001859, 0.005011, 16.312269], [2.8245, 2.8245, 8.153405], [2.824169, 2.826841, 16.312004], [-0.00209, -0.004333, 4.077081], [0.0, 0.0, 12.230108], [0.000862, 0.005094, 20.399457], [2.842101, 2.82287, 4.07703], [2.8245, 2.8245, 12.230108], [2.803475, 2.827245, 20.400471], [2.861867, 5.481154, 2.015232], [2.85958, 5.465003, 10.191756], [2.859652, 5.473516, 18.361455], [5.687163, 2.638157, 2.007212], [5.639456, 2.632683, 10.191756], [5.63584, 2.644445, 18.368346], [2.788074, 0.180347, 6.110018], [2.78942, 0.183997, 14.268459], [0.013138, 3.01034, 6.107874], [0.009544, 3.016317, 14.268459], [-0.047548, 3.004449, 22.480322], [1.101658, 1.735535, 24.159062], [1.075667, 1.735525, 32.835757], [1.070172, 1.731541, 41.173124], [3.915445, 1.101151, 24.668151], [3.900167, 1.062371, 32.918773], [3.90186, 1.058046, 41.282946], [3.936388, 1.098773, 0.096259], [1.719984, 4.55501, 24.399753], [1.748833, 4.560025, 32.835757], [1.746565, 4.551705, 41.19511], [4.554681, 3.931341, 24.75023], [4.573333, 3.886871, 32.918773], [4.562632, 3.888198, 41.311934], [4.546592, 3.913599, 0.336143], [0.210702, 0.099047, 26.592692], [0.067041, -0.015962, 34.968345], [0.125717, 0.008505, 43.332135], [2.613308, 2.760233, 26.591834], [2.757459, 2.808538, 34.968345], [2.703939, 2.745348, 43.332108], [1.759651, 1.055216, 28.818317], [1.748833, 1.057051, 37.100934], [1.709004, 1.089074, 45.568399], [4.560249, 1.717971, 28.62911], [4.573333, 1.730205, 37.017917], [4.563618, 1.720461, 45.351012], [1.081224, 3.888881, 28.754143], [1.075667, 3.881551, 37.100934], [1.09162, 3.898412, 45.479674], [3.93681, 4.526652, 28.557891], [3.900167, 4.554705, 37.017917], [3.896279, 4.550718, 45.268066], [5.329317, -0.249217, 22.450233], [5.543113, -0.023551, 30.780366], [5.581959, -0.021282, 39.150506], [5.426949, -0.14083, 47.50873], [2.921678, 2.849773, 30.780459], [2.891541, 2.803218, 39.150506], [3.046399, 2.864844, 47.509079], [-0.01942, 0.018482, 24.499386], [0.0, -0.013302, 32.877265], [0.000352, -0.016595, 41.242566], [2.839694, 2.847557, 24.49863], [2.8245, 2.811198, 32.877265], [2.818307, 2.80304, 41.24272], [2.807969, 2.799425, -0.008691], [0.016699, -0.010849, 28.684477], [0.0, -0.018622, 37.059426], [-0.015833, -0.024792, 45.422892], [2.817075, 2.80102, 28.68463], [2.8245, 2.805878, 37.059426], [2.830412, 2.810245, 45.42346], [2.803998, -0.019785, 26.602858], [2.809438, -0.015962, 34.968345], [2.785644, 0.00493, 43.321457], [0.0236, 2.793479, 26.619537], [0.015062, 2.808538, 34.968345], [0.019517, 2.806588, 43.332671], [2.784897, 0.162792, 22.46773], [2.863788, -0.039564, 30.788141], [2.839562, -0.021282, 39.150506], [2.845976, -0.02146, 47.500364], [5.629163, 2.805063, 30.78209], [5.633938, 2.803218, 39.150506], [5.624095, 2.816291, 47.480604]]}}, "run_times": ["r²SCAN relaxation of a strained layer in the DFT code, 4 runs (20 atoms): 28 to 47 s each on 16 vCPUs (AMD EPYC).", "r²SCAN bands and permittivity of a strained layer in the DFT code, 2 runs (20 atoms): 152 to 155 s each on 16 vCPUs (Intel Xeon).", "r²SCAN, HSE06, dielectric-dependent hybrid and spin–orbit levels of a strained layer in the DFT code, 2 runs (20 atoms): 157 to 245 s each on 16 vCPUs (AMD EPYC, Intel Xeon).", "r²SCAN relaxation of the superlattice (120 atoms): 294 s on 16 vCPUs (Intel Xeon)."]}